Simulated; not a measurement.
{"formula": "FrSc(SeO4)2", "space_group": "P-3", "property": "band gap", "method": {"name": "HSE06, without phonons or spin–orbit coupling, but for the values that name the coupling", "program": "dft"}, "notes": ["The change that spin–orbit coupling makes to the gap is from HSE06 made self-consistent with it.", "The remaining notes are on the crystal's structure and ground state.", "Nearly all the compounds of Fr from which the hull is built are copies of like elements' compounds, so a missing competing phase is likelier than usual."], "structure": {"cell": {"a": 5.263, "c": 9.144}, "sites": [["Fr", "1a", 0, 0, 0], ["Sc", "1b", 0, 0, 0.5], ["Se", "2d", "1/3", "2/3", 0.304], ["O", "2d", "1/3", "2/3", 0.1271], ["O", "6g", 0.0678, 0.3486, 0.3646]], "relaxed_in": "r²SCAN", "starting_structure": "a guess, made by putting other elements into another crystal's structure, with its cell estimated from like compounds, by learned potentials and a fit to DFT's volumes"}, "values": {"band_gap_eV": 6.21, "gap_type": "indirect", "valence_top_at": "A", "conduction_bottom_at": "Γ", "least_direct_gap_eV": 6.32, "least_direct_gap_at": "Γ", "band_gap_with_spin_orbit_eV": 6.15, "least_direct_gap_with_spin_orbit_eV": 6.24}, "ground_state": {"method": "r²SCAN", "program": "dft", "energy_above_hull_meV_per_atom": 0, "band_gap_eV": 4.83, "band_gap_with_spin_orbit_eV": 4.79, "magnetic_order": "none"}, "notes_on_the_results": {"on_the_method": {"known_error": "In our tests on 19 crystals other than halides to which it gave over 6 eV, HSE06 missed the measured gap, mostly an edge of absorption, by 0.65 eV on average, and was usually too narrow."}}, "run_times": {"this_property": ["HSE06 single point (12 atoms, 32 k-points): 16 s on 16 vCPUs (Intel Xeon).", "HSE06+SOC single point (12 atoms, 32 k-points): 2.9 min on 32 vCPUs (Intel Xeon).", "Together these used 96 vCPU-minutes."]}}